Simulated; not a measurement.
{"formula": "SrPt3Ge", "space_group": "P4/nmm", "property": "orbital make-up of the electronic states", "method": {"name": "r²SCAN, with Löwdin's projections of the states", "program": "our DFT code", "known_error": "In our tests on 61 crystals, our DFT code and VASP agreed within 0.05 eV on a centre and 1 point on a share nine times in ten, but another choice of orbitals often changes a share by 10 to 60% of itself, and typically moves a centre by 0.1 eV, or by 0.3 for an early metal's d and 0.7 for a metal's p."}, "notes": ["Our DFT code projects the states on free atoms' orbitals, made orthogonal by Löwdin's method, and our own script averages over energy, so counts and shares are approximate.", "A shell's centre is the mean energy of the middle 80% of its filled states, over all its element's atoms, and its marks are the means around their 10% and 90% points. Its count includes its share of the bonds, so a formally empty shell has one too.", "Energies are from the Fermi level, and states are counted down to −12 eV, or −17 for Ge 4s and Ge 4p. A shell may have gaps between its marks, so its centre is a mean and needn't be a level. Weight in a distant band can pull a mark far out, and the centre too.", "Densities of states are of both spins, and are converged to about 5%, except beside narrow peaks and in dips. Those at the Fermi level are averaged over about 0.1 eV, so beside a steep edge they take in its tail.", "The rest of the states lies in shells that aren't named, such as most elements' outer s, or in no orbital, as between the atoms. Most metals' empty p shells aren't projected on, so their neighbours' counts and shares take in part of that weight.", "The empty d shell of Sr is projected on for the shares, and not for the counts.", "The d shell of Sr is wide enough to take in part of the neighbours' states, so its weight at the Fermi level can be too high.", "These states are calculated without spin–orbit coupling, which would split Pt 5d."], "structure": {"origin_choice": 2, "cell": {"a": 5.889, "c": 5.569}, "sites": [["Sr", "2a", 0.75, 0.25, 0], ["Pt", "2c", 0.25, 0.25, 0.1668], ["Pt", "4e", 0, 0, 0.5], ["Ge", "2c", 0.25, 0.25, 0.7452]], "relaxed_in": "r²SCAN", "starting_structure": "a calculated one, made by putting other elements into a structure from the Materials Project or the Crystallography Open Database and relaxing it with the learned potential PET-OMat"}, "values": {"filled_shells": {"Pt 5d": {"electrons_per_atom": 9.1, "centre_eV": -3.05, "lower_mark_eV": -5.1, "upper_mark_eV": -1.2}, "Ge 4s": {"electrons_per_atom": 1.5, "centre_eV": -9.4, "lower_mark_eV": -10.8, "upper_mark_eV": -3.2}, "Ge 4p": {"electrons_per_atom": 3.0, "centre_eV": -3.94, "lower_mark_eV": -6.3, "upper_mark_eV": -0.9}}, "states_at_the_fermi_level_per_eV_per_atom": 0.27, "mean_states_per_eV_per_atom_in_ranges_from_the_fermi_level": {"−1.5 to 0 eV": 0.66, "−0.3 to 0 eV": 0.24, "0 to 0.3 eV": 0.23, "0 to 1.5 eV": 0.36}, "shares_at_the_fermi_level_percent": {"Pt 5d": 51, "Ge 4p": 19, "Sr 4d": 9, "Ge 4s": 2, "the rest": 20}, "states_at_the_fermi_level_per_eV_per_atom_of_its_element": {"Sr 4d": 0.13, "Pt 5d": 0.23, "Ge 4s": 0.022, "Ge 4p": 0.26}}, "ground_state": {"method": "r²SCAN", "program": "our DFT code", "energy_above_hull_meV_per_atom": 42, "magnetic_order": "none"}, "notes_on_the_results": {"notes": ["Within 1.5 eV of the Fermi level the density of states, per eV and atom and averaged over about 0.1 eV, is highest (1.35) at the lower end of that range. Within 1.5 eV of the Fermi level it is lowest (0.20) at +0.15 eV.", "The remaining notes are on the crystal's structure and ground state.", "The crystal lies 42 meV per atom above another structure of this formula, one built by analogy with a form of SrPt₃P, in space group Cmcm."]}, "run_times": {"this_property": ["Our DFT code, r²SCAN single point with density of states, 2 runs (10 atoms, 252 k-points, 1,452-point k-mesh for the density of states): 27 s each on 16 vCPUs (Intel Xeon).", "Of these, the runs added for the analysis of the shells (methods run: r²SCAN) used 7.2 vCPU-minutes.", "Of these, the runs added for the analysis of the Fermi level (methods run: r²SCAN) used 7.2 vCPU-minutes.", "A calculation may also rest on runs that weren't added for it."]}}